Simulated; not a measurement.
{"material": "R-3m YOF(0001) on Pnma GeSe(100)", "family": "junctions of semiconductors and insulators", "design": {"substrate": "GeSe", "film": "YOF", "fit": 1}, "method": "One abrupt interface between two stoichiometric slabs in vacuum, at 0 K, with the film strained to the substrate. Indices are on the axes of each space group's standard setting. Each crystal was relaxed beforehand in r²SCAN+rVV10 in VASP. The learned potential PET-MAD ranked its faces and endings, and with D3 chose the arrangement, and but for magnetic metals and some other magnets set the film's thinning and inner displacements and each slab's far face, which DFT holds as they are. r²SCAN+rVV10 in our DFT code (PAW, 480 eV, dipole correction) relaxed up to 6 Å on each side of the interface, and the same atoms of each slab alone, for up to three pairs of endings. The values are those of the pair with the highest work of separation less the cost of its two cuts, which is the potential's less what the bare slabs gain in DFT. Band edges are those of the unstrained bulk crystals in HSE06, plus any spin–orbit shift from r²SCAN in VASP, lined up by the atoms' potentials in each slab's middle, and followed to the interface along any field there.", "check_against_measurements": {"summary": "The valence offsets were compared with published measurements on 103 pairs, whatever face was measured, and the conduction offsets on 40, many of them derived from measured gaps. They were 0.91 and 0.93 eV off (root mean square). Half of the valence offsets were within 0.38 eV, but 19 missed by over 1 eV, and the worst by 3.9 eV. Sorted afterwards, those with a face that is said to be made neutral by a partly filled plane, or with a warning of a field, did no better than predicting no change, and those with a gap of over 6 eV were about 1.2 eV off. The work and the dipole are unchecked. About a fifth of the library was added after this comparison: most of its magnets, ordered alloys and semimetals, every crystal of over 24 atoms, and those with Pr, Nd or a noble gas.", "properties": {"valence offset": {"bar": "missed, with a mean error in a change of 0.92 eV, against a bar of 0.35 and 1.76 for predicting no change", "least_change_taken_as_resolved": "0.95 eV"}, "conduction offset": {"bar": "missed, with a mean error in a change of 0.70 eV, against a bar of 0.35 and 1.42 for predicting no change", "least_change_taken_as_resolved": "0.95 eV"}}}, "known_limit": "Our DFT code often warns that a k-mesh, which is shifted off Γ, lacks the crystal's symmetry. For 107 bulk crystals with that warning, the HSE06 gaps were within 0.1 eV of VASP's. Its effect on the slabs is untested.", "warnings": ["Nothing tests how far the two crystals would react in time, or whether this interface could be grown. Other faces, endings or oxygen contents can give very different values."], "caution": "Some of these results are doubtful; see the notes after them.", "substrate": {"formula": "GeSe", "space_group": "Pnma", "lattice_lengths_A": [10.904, 3.785, 4.571], "face": "(100)", "cells_in_the_ending": 1, "outer_planes_before_relaxing": "GeSe, GeSe at 2.6 Å", "on_the_relaxed_bare_face": "each element's outermost atom lies at a depth of 0.0 Å for Ge and 0.2 Å for Se", "hse06_gap_eV": 1.33, "r2scan_rvv10_gap_without_spin_orbit_coupling_eV": 1.04, "spin_orbit_coupling_included": true, "bare_ionisation_energy_eV": 4.96, "bare_electron_affinity_eV": 3.63}, "film": {"formula": "YOF", "space_group": "R-3m", "lattice_lengths_A": [3.786, 3.786, 18.832], "face": "(0001)", "cells_in_the_ending": 1, "outer_planes_before_relaxing": "F, Y at 1.0 Å, O at 1.6 Å", "on_the_relaxed_bare_face": "each element's outermost atom lies at a depth of 0.0 Å for F, 1.0 Å for Y and 1.6 Å for O", "note": "The lattice lengths are the unstrained crystal's, and the bare levels the strained film's.", "hse06_gap_eV": 6.66, "r2scan_rvv10_gap_without_spin_orbit_coupling_eV": 5.47, "spin_orbit_coupling_included": true, "bare_ionisation_energy_eV": 7.46, "bare_electron_affinity_eV": 0.8}, "fit": "4 cells of YOF(0001) on 3 of GeSe(100), with [1-210] along [010], in 51.9 Å² and 132 atoms; the film is strained by +4.6% and +0.0% in the plane and −1.9% along its normal", "values": {"valence_offset_eV": -2.43, "conduction_offset_eV": 2.89, "work_of_separation_J_per_m2": 0.31, "shortest_distance_across_A": 2.79, "interface_dipole_eV": 0.06, "alignment": "straddling (type I), with the lower conduction edge in GeSe and the higher valence edge in GeSe"}, "standard_errors": {}, "definitions": {"valence_offset_eV": "The film's valence edge less the substrate's.", "conduction_offset_eV": "The film's conduction edge less the substrate's.", "work_of_separation_J_per_m2": "The energy to part the interface into two relaxed slabs, with the film still strained.", "shortest_distance_across_A": "The shortest distance between an atom of the substrate and one of the film.", "interface_dipole_eV": "How far joining raises the film's levels against the substrate's, from where a common vacuum level puts them."}, "search": ["the learned potential PET-MAD, with D3's dispersion, relaxed 32 placings, and has a work of separation of 0.36 J/m² for this one", "GeSe ends, before relaxing and in one cell of its face, in GeSe, GeSe at 2.6 Å", "YOF ends, before relaxing and in one cell of its face, in F, Y at 1.0 Å, O at 1.6 Å"], "other_endings": [], "bonding": "shortest distance across 2.79 Å (F–Ge, the film's atom first); contacts within 1.17 times their covalent radii and 0.7 Å of both atoms' shortest: none", "structure": {"cell_A": [[3.785, 0.0, 0.0], [0.0, 13.713, 0.0], [0.0, 0.0, 57.6]], "symbols": "Ge Se Se Ge Ge Se Se Ge Ge Se Se Ge Ge Se Se Ge Ge Se Se Ge Ge Se Se Ge Ge Se Se Ge Ge Se Se Ge Ge Se Se Ge Ge Se Se Ge Ge Se Se Ge Ge Se Se Ge Ge Se Se Ge Ge Se Se Ge Ge Se Se Ge F Y O O Y F F Y O O Y F F Y O O Y F F Y O O Y F F Y O O Y F F Y O O Y F F Y O O Y F F Y O O Y F F Y O O Y F F Y O O Y F F Y O O Y F F Y O O Y F", "substrate_atoms": 60, "positions_from_the_learned_potential_A": [[2.83, 2.82, 6.54], [0.94, 4.54, 6.75], [2.84, 2.26, 9.01], [0.94, 0.55, 9.23], [2.84, 4.04, 12.06], [0.95, 2.34, 12.33], [2.84, 0.05, 14.55], [0.95, 1.75, 14.82], [2.84, 2.82, 17.51], [0.95, 4.52, 17.78], [2.84, 2.23, 20.01], [0.95, 0.53, 20.27], [2.84, 4.04, 22.96], [0.95, 2.34, 23.23], [2.84, 0.05, 25.46], [0.95, 1.75, 25.73], [2.89, 2.82, 28.64], [1.0, 4.55, 28.86], [2.9, 2.2, 31.11], [1.01, 0.47, 31.21], [2.83, 7.39, 6.54], [0.94, 9.11, 6.75], [2.84, 6.83, 9.01], [0.94, 5.12, 9.23], [2.84, 8.61, 12.06], [0.95, 6.91, 12.33], [2.84, 4.62, 14.55], [0.95, 6.33, 14.82], [2.84, 7.39, 17.51], [0.95, 9.09, 17.78], [2.84, 6.81, 20.01], [0.95, 5.1, 20.27], [2.84, 8.61, 22.96], [0.95, 6.91, 23.23], [2.84, 4.62, 25.46], [0.95, 6.33, 25.73], [2.9, 7.34, 28.7], [1.01, 9.07, 28.84], [2.9, 6.78, 31.2], [1.01, 5.05, 31.35], [2.83, 11.96, 6.54], [0.94, 13.68, 6.75], [2.84, 11.4, 9.01], [0.94, 9.69, 9.23], [2.84, 13.18, 12.06], [0.95, 11.48, 12.33], [2.84, 9.19, 14.55], [0.95, 10.9, 14.82], [2.84, 11.96, 17.51], [0.95, 13.66, 17.78], [2.84, 11.38, 20.01], [0.95, 9.67, 20.27], [2.84, 13.18, 22.96], [0.95, 11.48, 23.23], [2.84, 9.19, 25.46], [0.95, 10.9, 25.73], [2.89, 12.05, 28.4], [1.0, 0.04, 28.66], [2.89, 11.5, 30.88], [1.0, 9.83, 31.23], [1.07, 10.34, 51.06], [2.96, 11.41, 50.03], [2.96, 9.16, 49.49], [2.96, 11.4, 47.81], [1.06, 12.56, 47.28], [1.06, 10.24, 46.25], [1.06, 12.52, 44.89], [1.06, 10.23, 43.88], [2.96, 11.39, 43.35], [1.06, 10.23, 41.63], [2.95, 11.39, 41.1], [2.96, 9.1, 40.09], [2.95, 11.35, 38.7], [1.06, 12.46, 37.7], [1.06, 10.19, 37.16], [1.07, 12.44, 35.47], [1.06, 10.16, 34.95], [2.96, 11.24, 33.94], [2.96, 0.06, 51.06], [1.07, 1.13, 50.03], [1.07, 12.59, 49.49], [1.06, 1.11, 47.81], [2.96, 2.28, 47.28], [2.96, 13.67, 46.25], [2.96, 2.24, 44.89], [2.96, 13.66, 43.88], [1.06, 1.11, 43.35], [2.95, 13.66, 41.63], [1.06, 1.1, 41.1], [1.06, 12.53, 40.09], [1.06, 1.06, 38.69], [2.95, 2.17, 37.69], [2.96, 13.62, 37.16], [2.96, 2.14, 35.45], [2.96, 13.59, 34.95], [1.06, 0.96, 33.87], [1.07, 3.48, 51.06], [2.96, 4.56, 50.03], [2.96, 2.31, 49.49], [2.96, 4.54, 47.81], [1.06, 5.7, 47.28], [1.06, 3.39, 46.25], [1.06, 5.66, 44.89], [1.06, 3.38, 43.88], [2.96, 4.54, 43.35], [1.06, 3.37, 41.63], [2.95, 4.53, 41.1], [2.96, 2.24, 40.09], [2.95, 4.48, 38.69], [1.06, 5.6, 37.69], [1.06, 3.33, 37.14], [1.06, 5.57, 35.47], [1.06, 3.33, 34.92], [2.95, 4.42, 33.91], [2.96, 6.91, 51.06], [1.07, 7.98, 50.03], [1.07, 5.73, 49.49], [1.06, 7.97, 47.81], [2.96, 9.13, 47.28], [2.96, 6.81, 46.25], [2.96, 9.09, 44.89], [2.96, 6.81, 43.88], [1.06, 7.96, 43.35], [2.95, 6.8, 41.63], [1.06, 7.96, 41.1], [1.06, 5.67, 40.09], [1.06, 7.91, 38.7], [2.95, 9.02, 37.71], [2.95, 6.76, 37.16], [2.96, 9.0, 35.48], [2.95, 6.76, 34.94], [1.06, 7.82, 33.95]], "relaxed_positions_A": [[2.83, 2.82, 6.54], [0.94, 4.54, 6.75], [2.84, 2.26, 9.01], [0.94, 0.55, 9.23], [2.84, 4.04, 12.06], [0.95, 2.34, 12.33], [2.84, 0.05, 14.55], [0.95, 1.75, 14.82], [2.84, 2.82, 17.51], [0.95, 4.52, 17.78], [2.84, 2.23, 20.01], [0.95, 0.53, 20.27], [2.84, 4.04, 22.96], [0.95, 2.34, 23.23], [2.84, 0.05, 25.46], [0.95, 1.75, 25.73], [2.88, 2.81, 28.61], [0.99, 4.53, 28.82], [2.88, 2.17, 31.08], [0.98, 0.43, 31.15], [2.83, 7.39, 6.54], [0.94, 9.11, 6.75], [2.84, 6.83, 9.01], [0.94, 5.12, 9.23], [2.84, 8.61, 12.06], [0.95, 6.91, 12.33], [2.84, 4.62, 14.55], [0.95, 6.33, 14.82], [2.84, 7.39, 17.51], [0.95, 9.09, 17.78], [2.84, 6.81, 20.01], [0.95, 5.1, 20.27], [2.84, 8.61, 22.96], [0.95, 6.91, 23.23], [2.84, 4.62, 25.46], [0.95, 6.33, 25.73], [2.88, 7.31, 28.66], [0.99, 9.03, 28.8], [2.89, 6.77, 31.17], [0.99, 5.04, 31.31], [2.83, 11.96, 6.54], [0.94, 13.68, 6.75], [2.84, 11.4, 9.01], [0.94, 9.69, 9.23], [2.84, 13.18, 12.06], [0.95, 11.48, 12.33], [2.84, 9.19, 14.55], [0.95, 10.9, 14.82], [2.84, 11.96, 17.51], [0.95, 13.66, 17.78], [2.84, 11.38, 20.01], [0.95, 9.67, 20.27], [2.84, 13.18, 22.96], [0.95, 11.48, 23.23], [2.84, 9.19, 25.46], [0.95, 10.9, 25.73], [2.87, 12.03, 28.34], [0.98, 0.02, 28.62], [2.87, 11.47, 30.83], [0.98, 9.8, 31.19], [1.06, 10.34, 51.01], [2.95, 11.42, 49.98], [2.95, 9.17, 49.44], [2.95, 11.4, 47.76], [1.06, 12.56, 47.22], [1.06, 10.25, 46.2], [1.06, 12.52, 44.84], [1.06, 10.24, 43.83], [2.95, 11.4, 43.3], [1.06, 10.23, 41.58], [2.95, 11.39, 41.05], [2.95, 9.1, 40.04], [2.95, 11.35, 38.68], [1.06, 12.45, 37.66], [1.06, 10.2, 37.13], [1.06, 12.44, 35.44], [1.06, 10.16, 34.92], [2.95, 11.25, 33.93], [2.95, 0.06, 51.01], [1.06, 1.13, 49.98], [1.06, 12.59, 49.44], [1.06, 1.12, 47.76], [2.95, 2.28, 47.22], [2.95, 13.67, 46.2], [2.95, 2.24, 44.84], [2.95, 13.67, 43.83], [1.06, 1.11, 43.3], [2.95, 13.66, 41.58], [1.06, 1.11, 41.05], [1.06, 12.53, 40.04], [1.06, 1.06, 38.67], [2.95, 2.17, 37.65], [2.95, 13.62, 37.13], [2.95, 2.14, 35.43], [2.95, 13.6, 34.92], [1.06, 0.98, 33.88], [1.06, 3.49, 51.01], [2.95, 4.56, 49.98], [2.95, 2.31, 49.44], [2.95, 4.54, 47.76], [1.06, 5.71, 47.22], [1.06, 3.39, 46.2], [1.06, 5.67, 44.84], [1.06, 3.38, 43.83], [2.95, 4.54, 43.3], [1.06, 3.38, 41.58], [2.95, 4.53, 41.05], [2.95, 2.25, 40.04], [2.95, 4.48, 38.67], [1.06, 5.6, 37.65], [1.06, 3.33, 37.12], [1.05, 5.56, 35.44], [1.06, 3.33, 34.89], [2.95, 4.41, 33.9], [2.95, 6.92, 51.01], [1.06, 7.99, 49.98], [1.06, 5.74, 49.44], [1.06, 7.97, 47.76], [2.95, 9.14, 47.22], [2.95, 6.82, 46.2], [2.95, 9.1, 44.84], [2.95, 6.81, 43.83], [1.06, 7.97, 43.3], [2.95, 6.8, 41.58], [1.06, 7.96, 41.05], [1.06, 5.67, 40.04], [1.06, 7.91, 38.68], [2.95, 9.02, 37.66], [2.95, 6.76, 37.12], [2.95, 9.0, 35.45], [2.95, 6.75, 34.9], [1.05, 7.82, 33.94]], "largest_force_eV_per_A": 0.041}, "notes_on_the_results": {"warnings": ["The calculated cell of GeSe differs in shape from its measured one by over 5%, so the fit and the strains may not be the real crystal's."]}, "run_times": ["structure search with the learned potential PET-MAD and D3 (132 atoms): 405 s on 16 vCPUs (AMD EPYC).", "r²SCAN+rVV10 potentials and edges of a bulk crystal in our DFT code, 2 runs (6 to 8 atoms): 7 to 11 s each on 16 vCPUs (AMD EPYC).", "HSE06 band edges of a bulk crystal in our DFT code, 2 runs (6 to 8 atoms): 9 to 10 s each on 16 vCPUs (AMD EPYC).", "r²SCAN+rVV10 relaxation of a slab in our DFT code, 3 runs (60 to 132 atoms): 49 to 906 s each on 16 vCPUs (AMD EPYC).", "r²SCAN+rVV10 single point of a slab in our DFT code, 3 runs (60 to 132 atoms): 101 to 349 s each on 16 vCPUs (AMD EPYC, Intel Xeon)."]}